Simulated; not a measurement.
{"formula": "Y11Ir5O28", "space_group": "P1", "property": "electric field gradients and quadrupole couplings", "method": {"name": "r²SCAN", "program": "dft", "known_error": "These runs use the DFT code's usual PAW data, as the ground state did."}, "notes": ["The gradients are for atoms at rest. Vzz is the tensor's principal value of largest size. A coupling is the size of eQVzz/h, for the isotope's tabulated quadrupole moment Q (Stone, IAEA, INDC(NDS)-0833, 2021). A site's number counts its element's sites in the structure's order.", "Spin–orbit coupling is left out, which can move the gradients at and beside Ir. In our tests it moved some heavy elements' by next to nothing, and Bi's in Bi₂Se₃ by over half.", "The gradients are those of the magnetic state, whose order, uneven filling of the orbitals or slight distortion can give a site a gradient or an asymmetry that the structure's symmetry forbids. Where it makes a site's atoms differ, the largest is given. An NQR line leaves out the hyperfine field of that order, which would split it.", "The gradient at Ir depends on how its open d shell is filled, which spin–orbit coupling, left out here, can change. In our tests on four salts of Fe with nearly degenerate d orbitals, the splittings were mostly 1.6 to 3 times too large.", "The remaining notes are on the crystal's structure and ground state.", "Without a U, r²SCAN can turn an insulating oxide or halide with moments into a metal.", "The magnetic orders were compared without spin–orbit coupling, which is strong on Ir, and can change which is lowest.", "r²SCAN can give a metal moments that are too large, or that the real one lacks, and can choose the wrong order."], "caution": "Some of these results are doubtful; see the notes after them.", "structure": {"cell": {"a": 6.387, "b": 7.31, "c": 12.707, "alpha": 106.58, "beta": 100.14, "gamma": 89.99}, "sites": [["Y", "1a", 0, 0, 0], ["Y", "1a", 0.004, 0.0183, 0.5224], ["Y", "1a", 0.0358, 0.5139, 0.033], ["Y", "1a", 0.0406, 0.503, 0.5093], ["Y", "1a", 0.2416, 0.884, 0.7654], ["Y", "1a", 0.3026, 0.3872, 0.7637], ["Y", "1a", 0.503, 0.7653, 0.0247], ["Y", "1a", 0.5197, 0.2618, 0.5149], ["Y", "1a", 0.521, 0.2606, 0.0168], ["Y", "1a", 0.74, 0.1362, 0.2707], ["Y", "1a", 0.801, 0.6356, 0.2671], ["Ir", "1a", 0.2757, 0.8843, 0.2713], ["Ir", "1a", 0.2759, 0.3864, 0.2687], ["Ir", "1a", 0.5211, 0.762, 0.5165], ["Ir", "1a", 0.7647, 0.1333, 0.7635], ["Ir", "1a", 0.7666, 0.6353, 0.762], ["O", "1a", 0.0443, 0.5864, 0.7085], ["O", "1a", 0.0491, 0.1411, 0.7217], ["O", "1a", 0.1634, 0.6153, 0.2303], ["O", "1a", 0.1811, 0.8341, 0.1081], ["O", "1a", 0.181, 0.273, 0.108], ["O", "1a", 0.225, 0.2816, 0.5741], ["O", "1a", 0.2427, 0.8009, 0.577], ["O", "1a", 0.3119, 0.9788, 0.9471], ["O", "1a", 0.3188, 0.4734, 0.9483], ["O", "1a", 0.3693, 0.5041, 0.4318], ["O", "1a", 0.3837, 0.1591, 0.3144], ["O", "1a", 0.4083, 0.9288, 0.4273], ["O", "1a", 0.483, 0.1298, 0.8025], ["O", "1a", 0.489, 0.6815, 0.8112], ["O", "1a", 0.5575, 0.8411, 0.2261], ["O", "1a", 0.5579, 0.3891, 0.2272], ["O", "1a", 0.6315, 0.5966, 0.6071], ["O", "1a", 0.6615, 0.3624, 0.7196], ["O", "1a", 0.6734, 0.0173, 0.6014], ["O", "1a", 0.7174, 0.0405, 0.0849], ["O", "1a", 0.7235, 0.5484, 0.0842], ["O", "1a", 0.7987, 0.7205, 0.4557], ["O", "1a", 0.8191, 0.2401, 0.4604], ["O", "1a", 0.8502, 0.2418, 0.9263], ["O", "1a", 0.8753, 0.9037, 0.8002], ["O", "1a", 0.8819, 0.6758, 0.9173], ["O", "1a", 0.9914, 0.3816, 0.3125], ["O", "1a", 0.9966, 0.9339, 0.3222]], "relaxed_in": "r²SCAN", "starting_structure": "a guess, made by putting other elements into another crystal's structure, and relaxing or resizing it with learned potentials"}, "values": {"sites": {"Y1": {"Vzz_1e21_V_per_m2": -6.62, "asymmetry": 0.87}, "Y2": {"Vzz_1e21_V_per_m2": 9.53, "asymmetry": 0.71}, "Y3": {"Vzz_1e21_V_per_m2": -6.14, "asymmetry": 0.68}, "Y4": {"Vzz_1e21_V_per_m2": 8.69, "asymmetry": 0.68}, "Y5": {"Vzz_1e21_V_per_m2": 7.44, "asymmetry": 1.0}, "Y6": {"Vzz_1e21_V_per_m2": 8.17, "asymmetry": 0.72}, "Y7": {"Vzz_1e21_V_per_m2": 11.5, "asymmetry": 0.75}, "Y8": {"Vzz_1e21_V_per_m2": -17.9, "asymmetry": 0.19}, "Y9": {"Vzz_1e21_V_per_m2": 11.4, "asymmetry": 0.9}, "Y10": {"Vzz_1e21_V_per_m2": 7.62, "asymmetry": 0.64}, "Y11": {"Vzz_1e21_V_per_m2": 6.61, "asymmetry": 0.76}, "Ir1": {"Vzz_1e21_V_per_m2": -21.4, "asymmetry": 0.95, "Vzz_axis": "at 89° to its shortest bond (to O)", "isotope": "191Ir", "quadrupole_coupling_size_MHz": 422, "highest_NQR_line_MHz": 240}, "Ir2": {"Vzz_1e21_V_per_m2": -19.2, "asymmetry": 0.9, "Vzz_axis": "at 74° to its shortest bond (to O)", "isotope": "191Ir", "quadrupole_coupling_size_MHz": 379, "highest_NQR_line_MHz": 214}, "Ir3": {"Vzz_1e21_V_per_m2": 28.1, "asymmetry": 0.87, "Vzz_axis": "towards a neighbouring O", "isotope": "191Ir", "quadrupole_coupling_size_MHz": 555, "highest_NQR_line_MHz": 310}, "Ir4": {"Vzz_1e21_V_per_m2": -22.8, "asymmetry": 0.69, "Vzz_axis": "at 63° to its shortest bond (to O)", "isotope": "191Ir", "quadrupole_coupling_size_MHz": 450, "highest_NQR_line_MHz": 242}, "Ir5": {"Vzz_1e21_V_per_m2": 27.4, "asymmetry": 0.43, "Vzz_axis": "at 58° to its shortest bond (to O)", "isotope": "191Ir", "quadrupole_coupling_size_MHz": 540, "highest_NQR_line_MHz": 278}, "O1": {"Vzz_1e21_V_per_m2": 8.01, "asymmetry": 0.31, "isotope": "17O", "quadrupole_coupling_size_MHz": 4.96, "highest_NQR_line_MHz": 1.46}, "O2": {"Vzz_1e21_V_per_m2": 7.22, "asymmetry": 0.2, "isotope": "17O", "quadrupole_coupling_size_MHz": 4.47, "highest_NQR_line_MHz": 1.33}, "O3": {"Vzz_1e21_V_per_m2": 8.84, "asymmetry": 0.52, "isotope": "17O", "quadrupole_coupling_size_MHz": 5.47, "highest_NQR_line_MHz": 1.57}, "O4": {"Vzz_1e21_V_per_m2": 7.72, "asymmetry": 0.77, "isotope": "17O", "quadrupole_coupling_size_MHz": 4.78, "highest_NQR_line_MHz": 1.31}, "O5": {"Vzz_1e21_V_per_m2": 8.01, "asymmetry": 0.61, "isotope": "17O", "quadrupole_coupling_size_MHz": 4.96, "highest_NQR_line_MHz": 1.4}, "O6": {"Vzz_1e21_V_per_m2": -2.58, "asymmetry": 0.45, "isotope": "17O", "quadrupole_coupling_size_MHz": 1.6, "highest_NQR_line_MHz": 0.462}, "O7": {"Vzz_1e21_V_per_m2": 9.0, "asymmetry": 0.22, "isotope": "17O", "quadrupole_coupling_size_MHz": 5.57, "highest_NQR_line_MHz": 1.65}, "O8": {"Vzz_1e21_V_per_m2": -2.12, "asymmetry": 0.85, "isotope": "17O", "quadrupole_coupling_size_MHz": 1.31, "highest_NQR_line_MHz": 0.355}, "O9": {"Vzz_1e21_V_per_m2": -0.7, "asymmetry": 0.71, "isotope": "17O", "quadrupole_coupling_size_MHz": 0.434, "highest_NQR_line_MHz": 0.12}, "O10": {"Vzz_1e21_V_per_m2": 7.96, "asymmetry": 0.61, "isotope": "17O", "quadrupole_coupling_size_MHz": 4.93, "highest_NQR_line_MHz": 1.39}, "O11": {"Vzz_1e21_V_per_m2": 8.49, "asymmetry": 0.43, "isotope": "17O", "quadrupole_coupling_size_MHz": 5.26, "highest_NQR_line_MHz": 1.52}, "O12": {"Vzz_1e21_V_per_m2": 7.33, "asymmetry": 0.57, "isotope": "17O", "quadrupole_coupling_size_MHz": 4.54, "highest_NQR_line_MHz": 1.29}, "O13": {"Vzz_1e21_V_per_m2": 7.75, "asymmetry": 0.14, "isotope": "17O", "quadrupole_coupling_size_MHz": 4.8, "highest_NQR_line_MHz": 1.43}, "O14": {"Vzz_1e21_V_per_m2": 8.87, "asymmetry": 0.17, "isotope": "17O", "quadrupole_coupling_size_MHz": 5.49, "highest_NQR_line_MHz": 1.64}, "O15": {"Vzz_1e21_V_per_m2": 8.39, "asymmetry": 0.31, "isotope": "17O", "quadrupole_coupling_size_MHz": 5.19, "highest_NQR_line_MHz": 1.53}, "O16": {"Vzz_1e21_V_per_m2": 7.99, "asymmetry": 0.39, "isotope": "17O", "quadrupole_coupling_size_MHz": 4.94, "highest_NQR_line_MHz": 1.44}, "O17": {"Vzz_1e21_V_per_m2": 6.94, "asymmetry": 0.54, "isotope": "17O", "quadrupole_coupling_size_MHz": 4.29, "highest_NQR_line_MHz": 1.23}, "O18": {"Vzz_1e21_V_per_m2": 8.71, "asymmetry": 0.24, "isotope": "17O", "quadrupole_coupling_size_MHz": 5.39, "highest_NQR_line_MHz": 1.6}, "O19": {"Vzz_1e21_V_per_m2": 7.82, "asymmetry": 0.49, "isotope": "17O", "quadrupole_coupling_size_MHz": 4.84, "highest_NQR_line_MHz": 1.39}, "O20": {"Vzz_1e21_V_per_m2": -0.7, "asymmetry": 0.96, "isotope": "17O", "quadrupole_coupling_size_MHz": 0.432, "highest_NQR_line_MHz": 0.115}, "O21": {"Vzz_1e21_V_per_m2": -2.05, "asymmetry": 0.99, "isotope": "17O", "quadrupole_coupling_size_MHz": 1.27, "highest_NQR_line_MHz": 0.337}, "O22": {"Vzz_1e21_V_per_m2": 9.02, "asymmetry": 0.25, "isotope": "17O", "quadrupole_coupling_size_MHz": 5.58, "highest_NQR_line_MHz": 1.65}, "O23": {"Vzz_1e21_V_per_m2": -2.53, "asymmetry": 0.5, "isotope": "17O", "quadrupole_coupling_size_MHz": 1.56, "highest_NQR_line_MHz": 0.449}, "O24": {"Vzz_1e21_V_per_m2": 8.36, "asymmetry": 0.4, "isotope": "17O", "quadrupole_coupling_size_MHz": 5.17, "highest_NQR_line_MHz": 1.51}, "O25": {"Vzz_1e21_V_per_m2": 9.03, "asymmetry": 0.34, "isotope": "17O", "quadrupole_coupling_size_MHz": 5.59, "highest_NQR_line_MHz": 1.64}, "O26": {"Vzz_1e21_V_per_m2": 7.02, "asymmetry": 0.76, "isotope": "17O", "quadrupole_coupling_size_MHz": 4.35, "highest_NQR_line_MHz": 1.2}, "O27": {"Vzz_1e21_V_per_m2": 7.45, "asymmetry": 0.35, "isotope": "17O", "quadrupole_coupling_size_MHz": 4.61, "highest_NQR_line_MHz": 1.35}, "O28": {"Vzz_1e21_V_per_m2": 7.61, "asymmetry": 0.59, "isotope": "17O", "quadrupole_coupling_size_MHz": 4.71, "highest_NQR_line_MHz": 1.33}}}, "ground_state": {"method": "r²SCAN", "program": "dft", "energy_above_hull_meV_per_atom": 7, "magnetic_order": "ferrimagnetic", "kind_of_order_is_decided_in_this_method": false}, "notes_on_the_results": {"notes": ["By Löwdin's projections in the DFT code, Ir3's d orbitals hold 6.95 electrons, and dxy + dx²−y² − (dxz + dyz)/2 − dz² is +0.27, with z along the axis of Vzz; Ir4's d orbitals hold 6.77 electrons, and dxy + dx²−y² − (dxz + dyz)/2 − dz² is −0.49, with z along the axis of Vzz; Ir5's d orbitals hold 6.77 electrons, and dxy + dx²−y² − (dxz + dyz)/2 − dz² is +0.41, with z along the axis of Vzz. These counts move charge from anions to cations, so they compare only between sites with like neighbours, and to about 0.03 electron. A positive imbalance makes Vzz more positive, but uneven p orbitals, which aren't counted, often outweigh it.", "The gradient at Ir1, Ir2, Ir3, Ir4 and Ir5 is less sure than the known error says.", "At Y1, Y2, Y3, Y4, Y5, Y6, Y7, Y8, Y9, Y10, Y11, O1, O2, O3, O4, O5, O6, O7, O8, O9, O10, O11, O12, O13, O14, O15, O16, O17, O18, O19, O20, O21, O22, O23, O24, O25, O26, O27 and O28, a coarser mesh of k-points may change the gradient by up to a quarter, or by 0.04 × 10²¹ V/m² where it is small.", "Where the asymmetry is near 1, Vzz's sign and axis say little.", "The remaining notes are on the crystal's structure and ground state.", "The magnetic order is undecided, since the lowest states are too close to rank with confidence.", "We don't give the band gap with spin–orbit coupling, which is in doubt."]}, "run_times": {"this_property": ["r²SCAN single point with electric field gradients (44 atoms, 192 k-points, spin-polarised): 16 min on 16 vCPUs (Intel Xeon).", "r²SCAN single point with electric field gradients on a coarser k-mesh as a check (44 atoms, 120 k-points, spin-polarised): 8.6 min on 16 vCPUs (Intel Xeon).", "r²SCAN single point (44 atoms, 192 k-points, spin-polarised): 17 min on 16 vCPUs (AMD EPYC).", "Together these used 11 vCPU-hours."]}}